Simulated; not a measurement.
{"formula": "Sc2Mo3O12", "space_group": "Pbcn", "property": "point defect", "of": {"defect": "Zr on Sc's site"}, "method": {"name": "HSE06 supercell at one k-point, with the atoms held where r²SCAN left them after a search in PBEsol, and corrected for its size", "program": "VASP 6.6.1, with our DFT code for the band gap and the permittivities, and pydefect 0.10.1 for the correction", "known_error": "Twenty donors' levels were 0.13 eV from measured ones on average, but the eight deeper than 0.1 eV were 0.3 off and the worst 1.2."}, "notes": ["Charges from +1 to −3 were calculated, in a supercell of 68 atoms whose images lie 9.6 Å apart. There, at one mean-value k-point, away from Γ, VASP relaxed 18 defect structures with PBEsol, and then, with r²SCAN, the best at each charge that the defect held. A relaxation stops, often at its first step in the second functional, once it is predicted to gain under 4 meV more in the first or 8 meV in the second, and that gain is counted. One that runs out of steps may have up to 50 meV left. The size correction (after Kumagai and Oba) uses a static permittivity of 8.4 to 9.1 by axis.", "Only the nearest neighbours are listed, so longer bonds may be left out.", "In such a compound of Mo, HSE06's gap may be too wide as well as too narrow, and the levels' depths err with it.", "The remaining notes are on the crystal's structure and ground state.", "In a wide-gap oxide of Ti, V, Nb, Ta, Mo or W, the gap in r²SCAN is typically 0 to 15% below the measured edge of absorption, by our tests."], "caution": "Some of these results are doubtful; see the notes after them.", "values": {"host_band_gap_eV": 5.14, "stable_charges": [1, 0], "further_charges_may_be_stable": true, "transition_levels": [{"charges": "+1/0", "above_valence_band_eV": null, "below_conduction_band_eV": null}]}, "structure": {"cell": {"a": 13.296, "b": 9.591, "c": 9.686}, "sites": [["Sc", "8d", 0.119, 0.2492, 0.0349], ["Mo", "4c", 0, 0.9753, 0.25], ["Mo", "8d", 0.1447, 0.3968, 0.3804], ["O", "8d", 0.0275, 0.3231, 0.4225], ["O", "8d", 0.0592, 0.13, 0.8749], ["O", "8d", 0.0909, 0.0824, 0.1706], ["O", "8d", 0.1402, 0.4216, 0.9074], ["O", "8d", 0.1709, 0.3638, 0.2049], ["O", "8d", 0.2386, 0.3226, 0.4859]], "relaxed_in": "r²SCAN", "starting_structure": "a calculated one from the Materials Project"}, "ground_state": {"method": "r²SCAN", "program": "our DFT code", "energy_above_hull_meV_per_atom": 0, "magnetic_order": "none"}, "notes_on_the_results": {"notes": ["VASP then ran HSE06 on two of the defect's structures and on the perfect cell, with the atoms held. Those are the states that were stable in r²SCAN or might become so, with any other spin that lay lowest in PBEsol but that neither of the two could hold, and the hybrid hasn't tested any other charge. The valence-band top is the perfect cell's highest level, moved by r²SCAN's step from its k-point to the true top, and the gap of 5.1 eV is HSE06's by our DFT code.", "As the Fermi level rises through the gap, the defect's charge goes from +1 to 0. (+1/0) isn't settled: at a charge of 0, the study in r²SCAN, with self-interaction taken out, traps its electron, and the hybrid binds it less than that study does, and by under 0.6 eV if at all, on a structure from that study. It isn't known whether the defect can turn negative.", "Counting from the valence-band top, the study from r²SCAN's energies, in the same gap, has (+1/0) at 3.95 eV. That study's energy at a charge of 0 isn't plain r²SCAN's, whose self-interaction tends to spread a carrier. The trapped electron's energy is taken from its orbital, as calculated in the same structure without that carrier.", "At a charge of +1, it has 6 O at 2.06 to 2.12 Å, where Sc had 6 O at 2.07 to 2.11 Å.", "With self-interaction taken out, the study in r²SCAN traps an electron 1.19 eV from the conduction-band bottom, at a charge of 0. Methods can differ by half an eV or more on such a carrier, even on one structure.", "Where Zr has a partly filled d or f shell, its levels are less sure, since its structures and spins come from semilocal functionals, and a hybrid too can misplace such a shell. At a charge of −1 the extra electrons spread widely from each of the search's usual starting structures that settled in PBEsol, whose conduction band lies too low. So four distorted starting structures were relaxed again at a k-point where that band lies 0.16 eV higher. None gave a settled structure with those electrons localised in the gap. A DX centre isn't ruled out.", "These further numbers aren't settled. A state at a charge of 0 isn't counted, since a carrier is bound less than in r²SCAN with its self-interaction taken out. If it is counted, then by HSE06's own states, at +1 and 0, (+1/0) lies 0.47 eV below the conduction-band bottom.", "No starting structure put a second electron into the first one's distortion, so a state with two may lie lower than any here, which would deepen its level or add one."]}, "run_times": {"this_property": ["Our DFT code, r²SCAN single point (68 atoms, 8 k-points): 30 s on 4 vCPUs (Intel Xeon 6975P-C).", "Our DFT code, HSE06 single point with band energies (68 atoms, 4 k-points, bands at 4 k-points): 8.2 min on 32 vCPUs (AMD EPYC).", "Our DFT code, r²SCAN single point with band energies (68 atoms, 3×3×3 k-mesh, bands at 4 k-points): 43 s on 4 vCPUs (AMD EPYC 9R45).", "Our DFT code, r²SCAN DFPT Γ-point phonons, permittivity and Born charges with their ground state (68 atoms, 8 k-points, further k-points of its own for the field's response): 12 s on one H100 GPU.", "pydefect, finite-size charge corrections, 28 runs: 2 to 4 s each on 4 vCPUs (AMD EPYC), summing to 62 s.", "Its runs, timed or not, include those on the perfect crystal, and the semilocal search for the defect's structures."]}}